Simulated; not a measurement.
{"material": "amorphous SiO₂/largely crystalline HfO₂ with an oxide layer of 50% Ba and 50% Y, at 3.6×10¹⁴ cations/cm²", "family": "thinner and thicker dipole layers between amorphous silica and largely crystalline hafnia", "design": {"dopant": "Y", "codopant": "Ba", "share": 50, "cations": 4}, "added_cations_1e14_per_cm2": {"Ba": 1.81, "Y": 1.81}, "method": "Learned potentials made this structure. NEP89 quenched the two films, and PET-MAD relaxed them, and then, with every mass set to 25 u, melted the middle of the stack at 5000 K, held it at 3200 K for 4.5 ps, cooled it to 1400 K in 9 ps and then to 100 K, and relaxed it. r²SCAN at 500 eV (PAW, Γ point, dipole correction) then relaxed it for up to 12 steps, towards 0.12 eV/Å. Atoms tagged 0 stayed where the potentials put them, and those tagged 2 moved as one body. The undoped stacks' and crystalline oxides' values were calculated beforehand in the DFT code, with the same PAW files. A threshold shift is the vacuum step of a blank, which is the same stack with a layer of HfO₂, less this stack's. The blank's layer has as many cations as this one. What HSE06 adds to the blank is taken from a blank with eight. No cell was tested for whether bonds still join the silica to the hafnia.", "check_against_measurements": "At this dose the method failed its check. With La, Al and Y, mean shifts from the blank were 0.165 V off, where predicting no shift gives 0.166, though the three came out in the measured order. From the stack with no layer, which wasn't the check's zero, they were 0.05 V off. The measured values were interpolated or scaled from other doses, and the other elements and quantities are unchecked at this one. No measured shift was compared for Ba. Measured with Y alone, in other stacks: −0.14 V for 0.1 nm of its oxide, and −0.22 V for 0.7 nm (Zheng et al., IEEE Transactions on Electron Devices, 2022).", "limits": "There is no silicon channel, gate metal or fixed charge, and the layer was put at the interface by hand. The potentials have no explicit long-range electrostatics. PET-MAD's energies favour large dipoles more than r²SCAN's do, so it probably exaggerates differences between layers. The slab's free faces can set its gap. The melt's height is fixed by an assumed volume for each oxide, which the added thickness mostly repeats.", "note": "This is one small glass. Its step scatters from glass to glass by 0.6 to 1.2 V, depending on the layer, so only the mean of many is a prediction. A state's shares are as the DFT code divides it among the atoms, and another division would give other shares.", "zero_of_the_shifts": "The blank only adds HfO₂ to HfO₂, which should shift nothing, yet its vacuum step lies 0.21 ± 0.05 V from that of the stack with no layer, for an unknown cause. So the zero of these shifts is unsure by about that much, and those from the blank were mostly more negative than the measured ones.", "threshold_shift_of_all_cells_V": {"mean": -0.535, "standard_error": 0.074, "cells": 128, "mean_from_the_stack_with_no_layer": -0.322}, "r2SCAN": {"vacuum_step_hafnia_less_silica_eV": -1.752, "slab_gap_eV": 3.888, "highest_filled_state_shares": {"Si": 0.04, "O": 0.94, "Hf": 0.0, "Y": 0.0, "Ba": 0.01}, "lowest_empty_state_shares": {"Si": 0.0, "O": 0.4, "Hf": 0.6, "Y": 0.0, "Ba": 0.0}, "threshold_shift_V": -0.072, "largest_force_left_eV_per_angstrom": 0.083, "dopants": {"Ba": {"effective_coordination_number": 5.2, "oxygen_bond_angstrom": 2.707, "share_of_its_oxygens_on_Si": 0.75, "share_of_its_oxygens_on_Hf": 0.42}, "Y": {"effective_coordination_number": 4.82, "oxygen_bond_angstrom": 2.228, "share_of_its_oxygens_on_Si": 0.67, "share_of_its_oxygens_on_Hf": 0.56}}, "Si_O_Si_bridges": 43, "oxygens_on_one_Si": 10, "O_O_bonds": 0}, "structure_from_the_learned_potentials": {"cell_angstrom": [10.5, 10.5, 28.0], "elements": "Si O Si O O O O O O Si O O Si O O O Si O O O Si O O O Si O O O O O Si O Si Si Si Si Si Si O O O O O Si Si O O O Si O O Si O Si Si O O Si O Si O O O O Si O O O O O Si O O Hf O O O O O O O O Hf Hf O Hf O O Hf O O O O O O O O O Hf Hf Hf Hf Hf Hf Hf O Hf O O O O O Hf Hf Hf Hf O O O Hf O O O Hf O O O Hf O O O O O Hf Hf O O O O Hf O Hf O O Y O Ba O Y O O Ba O", "tags": "001010011000010001111111000001010000111000110110110101100110010001101110211221221112112121212112221212111221111211212211222211222212122112121221111111111", "positions_angstrom": [[4.132, 8.754, 6.124], [2.688, 8.373, 5.423], [1.573, 8.872, 13.78], [7.721, 10.191, 6.486], [6.593, 8.985, 10.859], [3.812, 10.216, 6.732], [1.936, 1.716, 6.243], [4.112, 3.055, 10.371], [1.261, 2.621, 13.28], [5.612, 3.394, 6.836], [0.353, 2.418, 8.333], [10.269, 0.332, 6.839], [8.254, 7.881, 8.66], [9.192, 2.842, 10.512], [8.756, 3.938, 8.095], [3.432, 5.638, 8.543], [9.342, 2.672, 8.926], [2.486, 1.276, 11.236], [3.192, 5.714, 11.795], [8.201, 2.712, 12.967], [4.437, 6.556, 11.193], [5.36, 5.485, 10.382], [7.393, 0.971, 11.088], [1.336, 6.508, 10.219], [0.407, 1.832, 6.794], [3.043, 1.366, 8.512], [9.001, 9.326, 8.643], [4.945, 4.82, 6.413], [0.233, 7.231, 5.744], [1.579, 7.764, 12.583], [9.237, 6.753, 6.182], [3.704, 7.589, 10.125], [8.638, 3.799, 6.468], [2.546, 6.866, 9.168], [3.883, 5.871, 6.988], [1.753, 7.31, 6.27], [1.706, 6.34, 11.808], [7.864, 2.478, 11.426], [4.866, 0.5, 10.329], [9.83, 2.774, 5.967], [2.514, 5.866, 6.092], [5.71, 3.415, 8.44], [3.562, 1.46, 13.76], [1.624, 4.168, 13.761], [7.04, 8.724, 6.266], [5.229, 3.567, 16.668], [1.386, 10.432, 13.214], [8.46, 1.379, 8.448], [5.447, 3.898, 9.985], [2.884, 8.862, 14.743], [4.424, 7.41, 7.012], [7.897, 8.194, 11.509], [5.634, 8.903, 5.462], [6.174, 6.97, 13.718], [2.22, 1.331, 12.859], [9.16, 6.843, 7.805], [8.917, 5.226, 5.755], [3.613, 1.52, 10.074], [8.251, 7.297, 10.169], [3.354, 1.25, 6.944], [6.888, 8.104, 7.788], [8.988, 9.128, 12.145], [7.098, 3.296, 6.171], [4.581, 2.198, 6.432], [8.854, 0.055, 7.598], [3.16, 4.321, 14.114], [6.666, 3.463, 10.948], [1.863, 7.658, 7.889], [7.524, 7.087, 12.738], [5.041, 7.23, 12.544], [6.104, 10.478, 11.277], [8.114, 7.74, 5.52], [9.03, 1.494, 22.523], [6.616, 1.459, 17.026], [7.897, 4.974, 18.927], [6.221, 1.492, 22.573], [9.031, 4.997, 22.521], [7.9, 8.517, 18.85], [1.291, 3.243, 20.762], [3.786, 8.493, 22.524], [7.867, 10.243, 16.834], [0.899, 5.155, 12.592], [1.459, 8.717, 16.668], [10.325, 10.241, 22.15], [6.215, 5.441, 14.343], [4.026, 3.276, 18.431], [3.781, 1.499, 22.519], [5.17, 4.976, 18.812], [7.658, 1.494, 21.05], [2.693, 1.5, 18.976], [3.822, 6.742, 20.564], [2.658, 8.537, 18.828], [9.037, 8.495, 22.524], [6.096, 1.526, 15.122], [2.242, 6.746, 16.931], [3.778, 4.997, 22.525], [6.22, 4.992, 22.575], [3.816, 3.25, 20.564], [6.511, 5.041, 17.334], [5.075, 6.744, 22.15], [6.495, 8.372, 17.08], [2.41, 4.995, 21.048], [9.2, 3.19, 18.417], [9.142, 6.787, 18.471], [3.829, 6.769, 18.415], [6.541, 3.244, 20.761], [10.328, 6.744, 22.146], [10.354, 5.199, 18.191], [2.669, 10.388, 16.943], [7.77, 3.282, 16.946], [7.933, 1.468, 18.823], [9.067, 3.242, 20.567], [1.406, 4.796, 16.983], [1.331, 1.496, 17.453], [7.658, 4.994, 21.05], [4.042, 10.19, 18.449], [9.07, 10.242, 20.566], [0.971, 4.994, 22.572], [7.864, 6.678, 16.904], [9.254, 10.228, 18.341], [0.971, 1.493, 22.577], [6.227, 8.495, 22.576], [6.544, 10.243, 20.758], [5.07, 3.244, 22.148], [5.176, 8.45, 18.656], [0.147, 10.472, 16.798], [6.546, 6.745, 20.764], [5.078, 10.242, 22.148], [1.294, 10.244, 20.762], [3.821, 10.24, 20.567], [10.384, 8.295, 17.999], [9.071, 6.745, 20.564], [2.619, 3.136, 16.95], [2.413, 8.495, 21.05], [2.407, 1.494, 21.051], [0.102, 3.048, 16.967], [2.633, 4.963, 18.83], [1.297, 6.746, 20.756], [5.264, 6.669, 16.944], [10.321, 3.242, 22.15], [10.415, 1.428, 18.876], [7.662, 8.494, 21.051], [0.978, 8.492, 22.573], [5.339, 10.078, 16.782], [4.722, 10.192, 14.601], [5.162, 1.529, 18.44], [8.832, 0.189, 13.959], [6.171, 8.173, 14.859], [4.995, 3.359, 14.458], [0.428, 8.544, 14.899], [5.8, 10.413, 12.83], [8.885, 4.991, 13.829], [0.769, 4.705, 15.05]]}, "structure_after_r2SCAN": {"cell_angstrom": [10.5, 10.5, 28.0], "elements": "Si O Si O O O O O O Si O O Si O O O Si O O O Si O O O Si O O O O O Si O Si Si Si Si Si Si O O O O O Si Si O O O Si O O Si O Si Si O O Si O Si O O O O Si O O O O O Si O O Hf O O O O O O O O Hf Hf O Hf O O Hf O O O O O O O O O Hf Hf Hf Hf Hf Hf Hf O Hf O O O O O Hf Hf Hf Hf O O O Hf O O O Hf O O O Hf O O O O O Hf Hf O O O O Hf O Hf O O Y O Ba O Y O O Ba O", "tags": "001010011000010001111111000001010000111000110110110101100110010001101110211221221112112121212112221212111221111211212211222211222212122112121221111111111", "positions_angstrom": [[4.132, 8.754, 6.124], [2.688, 8.373, 5.423], [1.25, 8.674, 13.533], [7.721, 10.191, 6.486], [6.469, 8.839, 10.737], [3.812, 10.216, 6.732], [1.936, 1.716, 6.243], [4.117, 2.951, 10.425], [0.951, 2.372, 13.107], [5.612, 3.394, 6.836], [0.353, 2.418, 8.333], [10.269, 0.332, 6.839], [8.254, 7.881, 8.66], [9.141, 2.78, 10.515], [8.756, 3.938, 8.095], [3.432, 5.638, 8.543], [9.342, 2.672, 8.926], [2.306, 1.192, 11.063], [3.026, 5.576, 11.652], [8.069, 2.472, 12.911], [4.293, 6.45, 11.177], [5.292, 5.408, 10.43], [7.281, 0.857, 10.908], [1.249, 6.392, 10.038], [0.407, 1.832, 6.794], [3.043, 1.366, 8.512], [9.001, 9.326, 8.643], [4.945, 4.82, 6.413], [0.233, 7.231, 5.744], [1.276, 7.513, 12.402], [9.237, 6.753, 6.182], [3.638, 7.575, 10.165], [8.638, 3.799, 6.468], [2.546, 6.866, 9.168], [3.883, 5.871, 6.988], [1.753, 7.31, 6.27], [1.507, 6.124, 11.614], [7.792, 2.321, 11.351], [4.747, 0.374, 10.27], [9.83, 2.774, 5.967], [2.514, 5.866, 6.092], [5.71, 3.415, 8.44], [3.29, 1.24, 13.528], [1.352, 3.934, 13.476], [7.04, 8.724, 6.266], [4.822, 3.343, 16.31], [1.125, 10.215, 12.915], [8.46, 1.379, 8.448], [5.416, 3.834, 9.989], [2.55, 8.677, 14.502], [4.424, 7.41, 7.012], [7.742, 8.058, 11.455], [5.634, 8.903, 5.462], [5.978, 6.835, 13.65], [1.935, 1.125, 12.65], [9.16, 6.843, 7.805], [8.917, 5.226, 5.755], [3.551, 1.452, 10.052], [8.217, 7.214, 10.132], [3.354, 1.25, 6.944], [6.888, 8.104, 7.788], [8.795, 8.979, 12.149], [7.098, 3.296, 6.171], [4.581, 2.198, 6.432], [8.854, 0.055, 7.598], [2.891, 4.065, 13.798], [6.636, 3.403, 10.959], [1.863, 7.658, 7.889], [7.285, 6.915, 12.623], [4.796, 7.115, 12.558], [6.018, 10.345, 11.148], [8.114, 7.74, 5.52], [8.526, 1.374, 22.138], [6.147, 1.366, 16.734], [7.394, 4.861, 18.524], [5.717, 1.372, 22.189], [8.527, 4.877, 22.136], [7.43, 8.39, 18.508], [0.787, 3.123, 20.377], [3.282, 8.373, 22.14], [7.422, 10.124, 16.527], [0.689, 4.869, 12.247], [1.042, 8.595, 16.391], [9.821, 10.121, 21.765], [6.009, 5.322, 14.328], [3.57, 3.153, 18.056], [3.277, 1.379, 22.134], [4.687, 4.866, 18.355], [7.155, 1.374, 20.666], [2.201, 1.383, 18.604], [3.318, 6.622, 20.18], [2.159, 8.43, 18.435], [8.533, 8.375, 22.139], [5.767, 1.336, 14.813], [1.798, 6.606, 16.596], [3.274, 4.877, 22.14], [5.716, 4.872, 22.19], [3.312, 3.13, 20.18], [6.054, 4.941, 16.857], [4.571, 6.623, 21.765], [6.076, 8.282, 16.831], [1.906, 4.875, 20.664], [8.728, 3.1, 18.03], [8.684, 6.657, 18.109], [3.386, 6.644, 18.038], [6.037, 3.124, 20.376], [9.824, 6.624, 21.761], [9.879, 5.072, 17.833], [2.211, 10.293, 16.582], [7.349, 3.169, 16.544], [7.454, 1.373, 18.46], [8.563, 3.122, 20.182], [0.973, 4.674, 16.67], [0.86, 1.387, 17.076], [7.154, 4.874, 20.665], [3.561, 10.089, 18.092], [8.566, 10.122, 20.181], [0.468, 4.874, 22.187], [7.439, 6.581, 16.548], [8.812, 10.107, 17.989], [0.467, 1.372, 22.193], [5.724, 8.375, 22.191], [6.041, 10.123, 20.373], [4.567, 3.124, 21.763], [4.679, 8.335, 18.349], [-0.317, 10.349, 16.432], [6.042, 6.625, 20.379], [4.574, 10.122, 21.764], [0.79, 10.124, 20.377], [3.317, 10.12, 20.182], [9.912, 8.189, 17.673], [8.567, 6.625, 20.179], [2.17, 3.015, 16.588], [1.91, 8.375, 20.665], [1.903, 1.374, 20.666], [-0.36, 2.949, 16.587], [2.155, 4.826, 18.474], [0.793, 6.625, 20.371], [4.816, 6.603, 16.585], [9.817, 3.122, 21.766], [9.936, 1.327, 18.492], [7.159, 8.374, 20.666], [0.474, 8.372, 22.188], [4.904, 9.977, 16.495], [4.424, 9.974, 14.306], [4.681, 1.412, 18.14], [8.518, 0.036, 13.963], [5.948, 8.098, 14.688], [4.719, 3.096, 14.085], [0.064, 8.383, 14.614], [5.73, 10.272, 12.699], [8.649, 4.818, 13.564], [0.492, 4.571, 14.708]]}, "run_times": ["melt and quench of 2 cells with the learned potential PET-MAD, 64 runs (153 atoms): 1,870 to 5,090 s each on 4 vCPUs (AMD EPYC, Intel Xeon).", "r²SCAN relaxation, 128 runs (153 atoms): 103 to 1,250 s each on 16 vCPUs (AMD EPYC, Intel Xeon).", "HSE06 single point, 4 runs (153 atoms): 381 to 768 s each on 16 vCPUs (AMD EPYC, Intel Xeon)."]}